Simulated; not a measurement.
{"formula": "Cu2CdGeSe4", "space_group": "I-42m", "property": "Bader charges", "method": {"name": "r²SCAN, with Bader's analysis of the density", "program": "our DFT code", "known_error": "In our tests on over 100 crystals, our DFT code's and VASP's mean charges of an element differed by 0.01 e in the median, and by about 0.3 e at most, in perchlorates, where our DFT code's match a calculation with all the electrons."}, "notes": ["A Bader charge is not an oxidation state: in a salt it's usually smaller, and in an alloy it also counts how the atoms share the space.", "Our own script averages the atoms' charges, and gives any maximum of the density on a bond between two like atoms of a non-metal or metalloid to those atoms.", "The remaining notes are on the crystal's structure and ground state.", "r²SCAN puts Cu's and Ag's filled d levels too high, so such a compound's gap is typically 0.6 to 1.1 eV too narrow, and can close."], "caution": "The crystal's structure or ground state is in some doubt; see the notes after the results.", "structure": {"cell": {"a": 5.774, "c": 11.083}, "sites": [["Cu", "4d", 0, 0.5, 0.25], ["Cd", "2a", 0, 0, 0], ["Ge", "2b", 0, 0, 0.5], ["Se", "8i", 0.2306, 0.2306, 0.3647]], "relaxed_in": "r²SCAN", "starting_structure": "a calculated one from the Materials Project"}, "values": {"mean_charges_e": {"Cu": 0.42, "Cd": 0.81, "Ge": 0.97, "Se": -0.65}, "mean_basin_volumes_Å3": {"Cu": 15.4, "Cd": 21.6, "Ge": 16.7, "Se": 28.9}}, "ground_state": {"method": "r²SCAN", "program": "our DFT code", "energy_above_hull_meV_per_atom": 3, "magnetic_order": "none"}, "notes_on_the_results": {"notes": ["The remaining notes are on the crystal's structure and ground state.", "Learned potentials relaxed some other structures of this formula and put them higher, and DFT didn't calculate them, so one may still be lower."]}, "run_times": {"this_property": ["Our DFT code, r²SCAN single point with Bader charges (8 atoms, 200 k-points): 37 s on 4 vCPUs (AMD EPYC)."]}}